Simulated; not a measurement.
{"formula": "BaV3O8", "space_group": "P2_1/m", "property": "barrier to an ion's migration", "of": {"ion": "Ba", "charge": 2, "mechanism": "interstitial", "path": "the easiest"}, "method": {"name": "a search for hops in the learned potential PET-OMat, which gave no path to be calculated in r²SCAN+U (U = 1 eV on V)", "program": "UPET 0.3.1 and ASE 3.30", "known_error": "For insulators' own interstitials we have compared only four barriers with measurements, and plain r²SCAN was 0.2 to 0.4 eV too low for F in three fluorites, and 0.06 for Ag in AgBr; none of those tests was on a magnet."}, "notes": ["Within one search, any second potential only recalculates the energies, with no atom moved, and its figures aren't given here.", "The remaining notes are on the crystal's structure and ground state.", "r²SCAN+U can choose the wrong magnetic order, or give one to a crystal that really has none.", "A U can give moments to a compound with one d electron that really has none, as it does the metal SrVO₃, and VO₂, whose ions really pair."], "values": {"barrier_eV": null}, "structure": {"cell": {"a": 7.436, "b": 5.542, "c": 8.218, "beta": 107.18}, "sites": [["Ba", "2e", 0.2142, 0.25, 0.4021], ["V", "2e", 0.0716, 0.25, 0.8645], ["V", "2e", 0.5844, 0.25, 0.8175], ["V", "2e", 0.7054, 0.25, 0.2807], ["O", "2e", 0.1687, 0.25, 0.0698], ["O", "2e", 0.5669, 0.25, 0.0114], ["O", "2e", 0.8191, 0.25, 0.813], ["O", "2e", 0.827, 0.25, 0.4833], ["O", "4f", 0.1335, 0.5021, 0.7742], ["O", "4f", 0.4766, 0.003, 0.6995]], "relaxed_in": "r²SCAN+U (U = 1 eV on V)", "starting_structure": "a calculated one from the Materials Project"}, "ground_state": {"method": "r²SCAN+U", "program": "dft", "energy_above_hull_meV_per_atom": 0, "magnetic_order": "antiferromagnetic"}, "notes_on_the_results": {"notes": ["No barrier is given, since in the learned potential PET-OMat the atoms round the interstitial rearrange too far for it to be followed from site to site. That rests on structures that the potential relaxed and DFT didn't."]}, "run_times": {"this_property": ["The learned potential PET-OMat, relaxations and nudged elastic bands for an interstitial's hops, unfinished (97 atoms): 2.1 min on 16 vCPUs (AMD EPYC)."]}}